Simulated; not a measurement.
{"formula": "Ca4Si2O7F2", "space_group": "P2_1/c", "property": "point defect", "of": {"defect": "La on Ca's site", "site": ["Ca", "4e", 0.0296, 0.0847, 0.3159]}, "method": {"name": "r²SCAN supercell at one k-point, searched from several starting structures in PBEsol, corrected for its size, and set against HSE06's band edges", "program": "VASP 6.6.1, with our DFT code for the band edges and the permittivity, and pydefect 0.10.1 for the correction"}, "notes": ["Where La has a partly filled d or f shell, its levels are less sure, since r²SCAN misplaces such a shell.", "The remaining notes are on the crystal's structure and ground state.", "The gap in r²SCAN is typically 20 to 30% too narrow, by our tests."], "caution": "Some of these results are doubtful; see the notes after them.", "values": {"host_band_gap_eV": 6.45, "stable_charges": [1, 0], "further_charges_may_be_stable": true, "transition_levels": [{"charges": "+1/0", "above_valence_band_eV": null, "below_conduction_band_eV": null}], "formation_energy_with_fermi_level_at_valence_band_top_eV": {"+1": -4.15, "0": null, "-1": 7.51}, "formation_energy_with_fermi_level_in_mid_gap_eV": -0.92, "growth_for_these_energies": {"favours_the_defect": "most", "chemical_potentials_from_elements_at_0_K_eV": {"La": -2.19, "Ca": -1.73}, "in_equilibrium_with": ["elemental Si", "solid CaF₂ from the Materials Project", "solid Ca₂SiO₄ from the Materials Project", "solid CaLa₄Si₃O₁₃ from the Materials Project"]}, "unpaired_electrons": {"+1": 0, "0": 1}}, "structure": {"cell": {"a": 7.524, "b": 10.527, "c": 10.88, "beta": 109.5}, "sites": [["Ca", "4e", 0.0296, 0.0847, 0.3159], ["Ca", "4e", 0.1639, 0.6326, 0.586], ["Ca", "4e", 0.3298, 0.1351, 0.9239], ["Ca", "4e", 0.4703, 0.5964, 0.2007], ["Si", "4e", 0.227, 0.194, 0.6326], ["Si", "4e", 0.3477, 0.6918, 0.8778], ["O", "4e", 0.0887, 0.2358, 0.4904], ["O", "4e", 0.2184, 0.0467, 0.67], ["O", "4e", 0.2291, 0.2187, 0.2559], ["O", "4e", 0.2209, 0.7195, 0.2599], ["O", "4e", 0.3024, 0.5447, 0.8374], ["O", "4e", 0.3612, 0.7324, 0.0242], ["O", "4e", 0.4363, 0.2292, 0.6209], ["F", "4e", 0.0748, -0.0005, 0.8968], ["F", "4e", 0.4274, 0.505, 0.6003]], "relaxed_in": "r²SCAN", "starting_structure": "a measured one from the Crystallography Open Database"}, "ground_state": {"method": "r²SCAN", "program": "our DFT code", "energy_above_hull_meV_per_atom": 0, "magnetic_order": "none"}, "notes_on_the_results": {"notes": ["Charges from +1 to −1 were calculated, in a supercell of 120 atoms whose images lie 11.0 Å apart. There, at one mean-value k-point, away from Γ, VASP relaxed 15 defect structures with PBEsol, and then, with r²SCAN, the best at each charge that the defect held. A relaxation stops, often at its first step in the second functional, once it is predicted to gain under 4 meV more in the first or 8 meV in the second, and that gain is counted. One that runs out of steps may have up to 50 meV left. The size correction (after Kumagai and Oba) uses a static permittivity of 7.8 to 9.0 by axis. Of three sites it is on the one that is lowest at a charge of +1, by 0.40 and 0.43 eV in PBEsol. Its other charges were started only there, and on another site its levels may differ. Of the four sites that Ca has, only three were calculated.", "Aligned by the mean electrostatic potential, HSE06's valence-band top lies 0.79 eV below r²SCAN's, and its conduction-band bottom 0.30 eV above r²SCAN's, whose gap is 5.36 eV with the supercell's settings. Unless it is said below, a deep level stays put while those edges move, so its depth changes by that edge's shift.", "It isn't known whether the defect can turn negative.", "At a charge of +1, it has 6 O at 2.36 to 2.87 Å and 1 F at 2.54 Å, where Ca had 5 O at 2.28 to 2.41 Å and 1 F at 2.36 Å, and lies 0.3 Å off the site. At a charge of 0 the defect has the localised electron. 100% of its orbital is on one La. The La's 6 bonds to O, of 2.36 to 2.87 Å, lengthen by between 0.12 and 0.19 Å, and its bond to F, of 2.54 Å, lengthens by 0.11 Å.", "At a charge of −1 it or the atoms near it can rearrange, but the best such structure that was found misses being stable by 0.10 eV where it comes nearest: it has 5 O at 2.37 to 2.51 Å and 1 F at 2.53 Å, where Ca had 5 O at 2.28 to 2.41 Å and 1 F at 2.36 Å, and lies 0.3 Å off the site, and one Si atom has moved 1.0 Å off its site.", "The following capture's numbers are only for information, and aren't settled, since the energy of one of its two charges isn't. At a charge of 0 the defect can capture a hole from the valence-band top, which frees 5.11 eV. The atoms then move, by 3.4 amu^½ Å in mass-weighted distance, and give 1.40 eV to phonons, so the emission peaks at 3.71 eV. Of that relaxation, 0.43 eV is the correction for the cell's size, mostly for the ions' polarisation beyond it. The motion and its forces are only those within the cell. By the forces that set off that motion, the phonons' mean energy is 63 meV, and so the Huang–Rhys factor is 22. That makes the band 0.70 eV wide at half its height in the cold, and 0.76 eV at 300 K. The two states' parabolas cross 2.5 eV up, which is the classical barrier to capture without light. Any error in HSE06's gap passes into these energies.", "At a charge of 0 the electron settles on La, whose empty 4f levels r²SCAN puts too low, so that charge's energy and levels aren't settled.", "These numbers aren't settled, and are only for information. With the Fermi level at the valence-band top, the formation energy came out at 0.96 eV at a charge of 0. A localised carrier's energy is from an orbital of the distorted cell without it, and moves with its band edge from r²SCAN to HSE06. Counted from the valence-band top, the runs put the level (+1/0) at 5.11 eV.", "F₂ and O₂ are taken as no richer than at 1000 K and 1 bar, and all else is at 0 K. With the Fermi level less than 4.15 eV above the valence-band top its energy is below zero, so it would form until it had pushed the Fermi level back.", "Only the nearest neighbours are listed, so longer bonds may be left out. HSE06 often makes so wide a gap too narrow, by a few tenths of an eV or, in the widest, by over 2 eV, so levels may lie further from one edge or both than is given, and one just inside the true gap may be missed. The edges' error also passes into the formation energies of charged states, and of those with a shallow or localised carrier."], "on_the_method": {"known_error": "Twenty donors' levels were 0.15 eV from measured ones on average, but the seven deeper than 0.1 eV were 0.4 off and the worst 1.4; formation energies were 0.5 eV off for Schottky and Frenkel pairs, nearly all in halides, and a like calculation of neutral oxygen vacancies was 0.8 eV off."}}, "run_times": {"this_property": ["Our DFT code, r²SCAN single point (60 atoms, 20 k-points): 13 s on 16 vCPUs (AMD EPYC).", "Our DFT code, HSE06 single point with band energies (60 atoms, 6 k-points, bands at 1 k-point): 3.2 min on 32 vCPUs (AMD EPYC).", "Our DFT code, r²SCAN single point with band energies (60 atoms, 24 k-points, bands at 4 k-points): 23 s on 16 vCPUs (AMD EPYC).", "Our DFT code, r²SCAN DFPT Γ-point phonons, permittivity and Born charges with their ground state (60 atoms, 20 k-points, further k-points of its own for the field's response): 6.3 min on 16 vCPUs (AMD EPYC).", "pydefect, finite-size charge corrections, 21 runs: 2 to 7 s each on 4 vCPUs, summing to 57 s.", "Its runs, timed or not, include those on the perfect crystal, and any on an element, but not those behind its hull of competing phases."]}}